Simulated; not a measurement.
{"formula": "CdS", "space_group": "P6_3mc", "property": "point defect", "of": {"defect": "Dy on Cd's site"}, "method": {"name": "HSE06 supercell at one k-point, with the atoms relaxed from where r²SCAN+rVV10 left them after a search in PBEsol, and corrected for its size, with r²SCAN+rVV10's changes of energy in a larger supercell of 96 atoms, with the 4f electrons of Dy held in the core, as many as Dy³⁺ has", "program": "VASP 6.6.1, with our DFT code for the band gap and the permittivities, and pydefect 0.10.1 for the correction", "known_error": "This sort of defect wasn't checked systematically, but donors' levels deeper than 0.1 eV were 0.3 eV from measured ones on average, and anion vacancies' 0.5 eV; any level at which the 4f shell of Dy gains or loses an electron is missing, and so is any charge that needs one; those tests had no larger supercell and no relaxation in the hybrid."}, "notes": ["Charges from +1 to −1 were calculated, in a supercell of 48 atoms whose images lie 10.7 Å apart. There, at one mean-value k-point, away from Γ, VASP relaxed eight defect structures with PBEsol, and then, with r²SCAN+rVV10, the best at each charge that the defect held. A relaxation stops, often at its first step in the second functional, once it is predicted to gain under 4 meV more in the first or 8 meV in the second, and that gain is counted. One that runs out of steps may have up to 50 meV left. The size correction (after Kumagai and Oba) uses a static permittivity of 8.5 to 9.1 by axis.", "The 4f electrons of Dy are held in the core, so any band edge, level or trapping that they would bring is left out.", "A DX centre isn't ruled out, since the search has missed that deep state of charge −1 in other such donors. Only the nearest neighbours are listed, so longer bonds may be left out.", "A shallow level's depth isn't the hybrid's own, since the model takes its mass and permittivity from the study in r²SCAN.", "The remaining notes are on the crystal's structure and ground state.", "The gap in r²SCAN+rVV10 is typically 20 to 30% too narrow, by our tests."], "caution": "Some of these results are doubtful; see the notes after them.", "values": {"host_band_gap_eV": 2.23, "stable_charges": [1, 0], "further_charges_may_be_stable": true, "transition_levels": [{"charges": "+1/0", "above_valence_band_eV": 2.2, "below_conduction_band_eV": 0.03, "kind": "shallow donor"}]}, "structure": {"cell": {"a": 4.145, "c": 6.733}, "sites": [["Cd", "2b", "1/3", "2/3", 0], ["S", "2b", "1/3", "2/3", 0.377]], "relaxed_in": "r²SCAN+rVV10", "starting_structure": "a measured one from the Crystallography Open Database"}, "ground_state": {"method": "r²SCAN+rVV10", "program": "our DFT code", "energy_above_hull_meV_per_atom": 0, "magnetic_order": "none"}, "notes_on_the_results": {"notes": ["VASP then relaxed the perfect cell and two of the defect's structures in HSE06, on the same lattice but without dispersion forces. The perfect cell's atoms hardly moved. The valence-band top is the perfect cell's highest level, moved by r²SCAN's step from its k-point to the true top, and the gap of 2.2 eV is HSE06's by our DFT code.", "With r²SCAN+rVV10, VASP also relaxed the states that are stable or nearly so in a larger supercell, of 96 atoms whose images lie 13.5 Å apart, and corrected them likewise. That changed their energies by 0.00 eV at +1. HSE06 wasn't run in that cell, and its energies at those charges are given the same changes.", "As the Fermi level rises through the gap, the defect's charge goes from +1 to 0. (+1/0) is shallow: no deeper state of its electron was found, and a hydrogen-like model with a calculated band mass of 0.17 free-electron masses binds it by roughly 0.03 eV. No negative state was found to be stable in the gap.", "Counting from the valence-band top, the study from r²SCAN+rVV10's energies, in the same gap, has (+1/0) shallow, about 0.03 eV from the conduction-band bottom by a hydrogen-like model.", "At a charge of +1, it has 4 S at 2.58 Å, where Cd had 4 S at 2.53 Å.", "In HSE06 some of the charge is in a band at a charge of 0, so that state is left out.", "The defect's own relaxation in HSE06 gained 0.00 eV at +1.", "These further numbers aren't settled. A state at a charge of 0 isn't counted, since some of the charge is in a band. If it is counted, then by HSE06's own states, at +1 and 0, (+1/0) lies 0.66 eV inside the conduction band. The energy of so spread an electron depends on the cell. At its one k-point, the perfect crystal's lowest empty level lies 0.96 eV above the conduction-band bottom, and the electron gains up to 0.11 eV by exchange with itself."]}, "run_times": {"this_property": ["Our DFT code, r²SCAN single point, 2 runs (4 atoms): 6 s (144 k-points) and 8 s (486 k-points) on 4 vCPUs (AMD EPYC).", "Our DFT code, r²SCAN single point with band energies, 3 runs (4 atoms): from 5 s (144 k-points, bands at 3 k-points) to 6 s (245 k-points, bands at 4 k-points) on 4 vCPUs (AMD EPYC), summing to 17 s.", "Our DFT code, HSE06 single point (4 atoms, 144 k-points): 10 s on 16 vCPUs (AMD EPYC).", "Our DFT code, r²SCAN DFPT Γ-point phonons, permittivity and Born charges with their ground state (4 atoms, 196 k-points, 600-point k-mesh for the density and further k-points of its own for the field's response): 61 s on 4 vCPUs (AMD EPYC).", "pydefect, finite-size charge corrections, 9 runs: 2 s each on 4 vCPUs (Intel Xeon), summing to 18 s.", "Its runs, timed or not, include those on the perfect crystal, and the semilocal search for the defect's structures."]}}